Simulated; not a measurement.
{"series": "Capture at the (+1/0) level of v_O in crystalline InGaZnO₄, with Ga and Zn ordered in rows, alone and with a neighbouring defect", "what_changes": "the neighbour", "about": "These values are gathered from the members' own records, and the series may have further members that aren't given here. A pair of members is compared in the methods that have both. The methods disagree on it if two put it in opposite orders, each by more than any stated margin, and it's otherwise too close to tell if one is within that margin. Signs are counted likewise. A percentage is null where the mean size is within the margin. Agreement between methods doesn't show that they're right.", "quantities": [{"quantity": "the level above the valence band, in eV", "methods_and_checks": ["DFT, in supercells of 120 to 224 sites, with the screened hybrid HSE06, r²SCAN with 1/ε∞ of exact exchange (DD-r²SCAN), the middle-range hybrid HISS and plain r²SCAN. Each has its own band edges and its own curves, along the line between the two charges' minima. A small v is a vacancy. HSE06's levels passed their lab check, missing 55 measured ones, mostly in Si, Ge and GaN, by 0.13 eV on average (10% of the gap), while HISS's and r²SCAN's failed it. HSE06's differences within a host missed by 0.14 eV, nearly their own mean size, its only three in oxides were about 0.4 eV too shallow, and no gate oxide or silicon nitride was checked."], "members": [{"member": "v_O", "note": "It lies on site 4 of O's 4 kinds (3 In and 1 Zn at a mean 2.12 Å in the crystal). +1 is never the stable charge. Its own record has further notes.", "HSE06": 2.43, "DD-r²SCAN": 3.12, "HISS": 3.14, "r²SCAN": 1.46}, {"member": "v_Ga–v_O", "note": "It lies on site 1 of O's 4 kinds (2 Ga and 2 Zn at a mean 1.99 Å in the crystal). +1 is never the stable charge. Its own record has further notes.", "HSE06": 0.88, "DD-r²SCAN": 1.53, "HISS": 1.42}, {"member": "v_In–v_O", "note": "It lies on site 2 of In's 2 kinds (6 O at a mean 2.19 Å in the crystal) and site 4 of O's 4 kinds (3 In and 1 Zn at a mean 2.12 Å in the crystal). +1 is never the stable charge. Its own record has further notes.", "HSE06": 0.43, "DD-r²SCAN": 1.09, "HISS": 1.0}, {"member": "v_O–v_Zn", "note": "It lies on site 1 of O's 4 kinds (2 Ga and 2 Zn at a mean 1.99 Å in the crystal). +1 is never the stable charge. Its own record has further notes. It's outside the gap in r²SCAN.", "HSE06": 0.57, "DD-r²SCAN": 1.21, "HISS": 1.1, "r²SCAN": 0.0}, {"member": "Li_Zn–v_O", "note": "It lies on site 4 of O's 4 kinds (3 In and 1 Zn at a mean 2.12 Å in the crystal). 0 is never the stable charge. Its own record has further notes. It's outside the gap in r²SCAN.", "HSE06": 2.87, "DD-r²SCAN": 3.45, "HISS": 3.59, "r²SCAN": 1.82}, {"member": "Mg_Zn–v_O", "note": "It lies on site 4 of O's 4 kinds (3 In and 1 Zn at a mean 2.12 Å in the crystal). +1 is never the stable charge. Its own record has further notes.", "HSE06": 2.56, "DD-r²SCAN": 3.21, "HISS": 3.24, "r²SCAN": 1.59}]}, {"quantity": "the mean of the two charges' relaxation energies, in eV", "methods_and_checks": ["DFT, in supercells of 120 to 224 sites, with the screened hybrid HSE06, r²SCAN with 1/ε∞ of exact exchange (DD-r²SCAN), the middle-range hybrid HISS and plain r²SCAN. Each has its own band edges and its own curves, along the line between the two charges' minima. A small v is a vacancy. These missed their lab check: 20 in HSE06, mostly in GaN, were too large by 0.17 eV on average (53% of their mean), as an offset and not a factor, though changes within a host were good to 28%."], "members": [{"member": "v_O", "note": "It lies on site 4 of O's 4 kinds (3 In and 1 Zn at a mean 2.12 Å in the crystal). +1 is never the stable charge. Its own record has further notes.", "HSE06": 1.03, "DD-r²SCAN": 1.09, "HISS": 1.18, "r²SCAN": 0.92}, {"member": "v_Ga–v_O", "note": "It lies on site 1 of O's 4 kinds (2 Ga and 2 Zn at a mean 1.99 Å in the crystal). +1 is never the stable charge. Its own record has further notes.", "HSE06": 0.99, "DD-r²SCAN": 1.21, "HISS": 1.32, "r²SCAN": 0.39}, {"member": "v_In–v_O", "note": "It lies on site 2 of In's 2 kinds (6 O at a mean 2.19 Å in the crystal) and site 4 of O's 4 kinds (3 In and 1 Zn at a mean 2.12 Å in the crystal). +1 is never the stable charge. Its own record has further notes. HSE06's and DD-r²SCAN's rest on an extended curve.", "HSE06": 1.15, "DD-r²SCAN": 1.37, "HISS": 1.48}, {"member": "v_O–v_Zn", "note": "It lies on site 1 of O's 4 kinds (2 Ga and 2 Zn at a mean 1.99 Å in the crystal). +1 is never the stable charge. Its own record has further notes. r²SCAN's rests on an extended curve.", "HSE06": 0.9, "HISS": 1.24, "r²SCAN": 0.4}, {"member": "Li_Zn–v_O", "note": "It lies on site 4 of O's 4 kinds (3 In and 1 Zn at a mean 2.12 Å in the crystal). 0 is never the stable charge. Its own record has further notes. HSE06's, DD-r²SCAN's, HISS's and r²SCAN's rest on an extended curve.", "DD-r²SCAN": 1.01, "HISS": 1.08, "r²SCAN": 0.82}, {"member": "Mg_Zn–v_O", "note": "It lies on site 4 of O's 4 kinds (3 In and 1 Zn at a mean 2.12 Å in the crystal). +1 is never the stable charge. Its own record has further notes.", "HSE06": 0.87, "DD-r²SCAN": 0.94, "HISS": 1.03, "r²SCAN": 0.75}]}, {"quantity": "the classical barrier to capturing an electron, in eV, where the level is in the gap and the curves give one under 2.5", "methods_and_checks": ["DFT, in supercells of 120 to 224 sites, with the screened hybrid HSE06, r²SCAN with 1/ε∞ of exact exchange (DD-r²SCAN), the middle-range hybrid HISS and plain r²SCAN. Each has its own band edges and its own curves, along the line between the two charges' minima. A small v is a vacancy. These missed their lab check: half of 16 in HSE06 were 0.12 to 2.3 eV where the measured activation energy is under 0.09, so a high one doesn't show that the real capture is slow."], "members": [{"member": "v_O", "note": "It lies on site 4 of O's 4 kinds (3 In and 1 Zn at a mean 2.12 Å in the crystal). +1 is never the stable charge. Its own record has further notes. DD-r²SCAN's rests on an extended curve.", "HSE06": 0.04, "DD-r²SCAN": 0.0, "HISS": 0.01}, {"member": "v_Ga–v_O", "note": "It lies on site 1 of O's 4 kinds (2 Ga and 2 Zn at a mean 1.99 Å in the crystal). +1 is never the stable charge. Its own record has further notes. HSE06's, DD-r²SCAN's and HISS's rest on an extended curve."}, {"member": "v_In–v_O", "note": "It lies on site 2 of In's 2 kinds (6 O at a mean 2.19 Å in the crystal) and site 4 of O's 4 kinds (3 In and 1 Zn at a mean 2.12 Å in the crystal). +1 is never the stable charge. Its own record has further notes. HSE06's is 0.3 to 0.5, by where the extension begins. DD-r²SCAN's and HISS's rest on an extended curve. In HSE06 the range of the electron's barrier includes an extension from a point at which two orbitals seem to mix, which tends to be too high."}, {"member": "v_O–v_Zn", "note": "It lies on site 1 of O's 4 kinds (2 Ga and 2 Zn at a mean 1.99 Å in the crystal). +1 is never the stable charge. Its own record has further notes."}, {"member": "Li_Zn–v_O", "note": "It lies on site 4 of O's 4 kinds (3 In and 1 Zn at a mean 2.12 Å in the crystal). 0 is never the stable charge. Its own record has further notes. HSE06's and DD-r²SCAN's rest on an extended curve.", "DD-r²SCAN": 0.03, "HISS": 0.09}, {"member": "Mg_Zn–v_O", "note": "It lies on site 4 of O's 4 kinds (3 In and 1 Zn at a mean 2.12 Å in the crystal). +1 is never the stable charge. Its own record has further notes.", "HSE06": 0.04, "DD-r²SCAN": 0.0, "HISS": 0.01}]}, {"quantity": "the classical barrier to capturing a hole, in eV, where the level is in the gap and the curves give one under 2.5", "methods_and_checks": ["DFT, in supercells of 120 to 224 sites, with the screened hybrid HSE06, r²SCAN with 1/ε∞ of exact exchange (DD-r²SCAN), the middle-range hybrid HISS and plain r²SCAN. Each has its own band edges and its own curves, along the line between the two charges' minima. A small v is a vacancy. These missed their lab check: half of 16 in HSE06 were 0.12 to 2.3 eV where the measured activation energy is under 0.09, so a high one doesn't show that the real capture is slow."], "members": [{"member": "v_O", "note": "It lies on site 4 of O's 4 kinds (3 In and 1 Zn at a mean 2.12 Å in the crystal). +1 is never the stable charge. Its own record has further notes. r²SCAN's rests on an extended curve.", "r²SCAN": 0.05}, {"member": "v_Ga–v_O", "note": "It lies on site 1 of O's 4 kinds (2 Ga and 2 Zn at a mean 1.99 Å in the crystal). +1 is never the stable charge. Its own record has further notes. DD-r²SCAN's and HISS's rest on an extended curve.", "HSE06": 0.0, "DD-r²SCAN": 0.08, "HISS": 0.01, "r²SCAN": 0.05}, {"member": "v_In–v_O", "note": "It lies on site 2 of In's 2 kinds (6 O at a mean 2.19 Å in the crystal) and site 4 of O's 4 kinds (3 In and 1 Zn at a mean 2.12 Å in the crystal). +1 is never the stable charge. Its own record has further notes. DD-r²SCAN's rests on an extended curve.", "DD-r²SCAN": 0.01, "HISS": 0.04}, {"member": "v_O–v_Zn", "note": "It lies on site 1 of O's 4 kinds (2 Ga and 2 Zn at a mean 1.99 Å in the crystal). +1 is never the stable charge. Its own record has further notes. HSE06's and DD-r²SCAN's rest on an extended curve.", "HSE06": 0.02, "DD-r²SCAN": 0.01, "HISS": 0.0}, {"member": "Li_Zn–v_O", "note": "It lies on site 4 of O's 4 kinds (3 In and 1 Zn at a mean 2.12 Å in the crystal). 0 is never the stable charge. Its own record has further notes."}, {"member": "Mg_Zn–v_O", "note": "It lies on site 4 of O's 4 kinds (3 In and 1 Zn at a mean 2.12 Å in the crystal). +1 is never the stable charge. Its own record has further notes."}]}]}